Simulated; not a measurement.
{"film": "amorphous La₂Si₂O₇", "guest": "Li", "charge": "+1", "method": "Plane-wave PAW DFT in our DFT code, at Γ, in fixed periodic cells with one added atom of the guest. Many starts were proposed by a learned potential, and r²SCAN found every structure here, with a cutoff of 330 eV, coarse grids and a held total spin. Energies are single points at those structures, with a free spin and the program's search for lower electronic states, in r²SCAN, r²SCAN+rVV10 and PBEsol at 570 eV, and in HSE06 and DD-PBE0 at 510 eV. (The cutoffs are smooth, and the program's warnings quote their upper ends, 10% higher.) Another method may prefer another site, spin or path than r²SCAN's. DD-PBE0 is PBE0 with 1/ε∞ of exact exchange, here 0.31. A full shell with a wide gap was tested for a magnetic state only in r²SCAN. There is no spin–orbit coupling, and no thermal or zero-point term. A cell's highest filled and lowest empty Kohn–Sham levels are given where they lie at the guest, shifted for its images, which can put them outside the gap.", "cells": "The film is modelled by 6 periodic cells, with no surface, which were chosen from 8 for a low energy, a wide gap and few dangling bonds. First the learned potential PET-MAD-S 1.6 quenched them from the melt at a median rate of about 70 K/ps, with springs to keep hot anions from pairing. r²SCAN, in an earlier build of our DFT code, then aged each by keeping whichever of over 100 local disturbances lowered it, and r²SCAN+rVV10 relaxed it to zero stress. This record uses 2 of them.", "check_against_measurements": "This film and charge haven't been checked. In the method's main check, which it missed, singly charged ions' barriers in SiO₂ and As₂Se₃ were about a quarter too low. Six looser comparisons were from 56% too low to 31% too high, and four disputed or doubtful measurements were missed by factors of 2 to 9.", "known_errors": "Cells' barriers scatter by a median 21% of their mean. A missed chain leaves a barrier too high, and a missed site too low. Searched twice as hard from another seed, 11 barriers under 2.8 eV moved by a mean of 7% (37% at worst). Higher ones are usually too high: 11 moved by a mean of 12% (39% at worst), mostly downwards. The RPA, at r²SCAN's structures, differed from 113 full shells' barriers by a mean of 4%, and VASP's r²SCAN from 14 barriers by 1%. In cells four times as large, 9 barriers at charge +1 moved by a mean of 1.4%, and 3 other saddles weren't found again. Real films have rarer and deeper traps, and other defects, than a few small cells do.", "film_alone": {"atoms_in_a_cell": {"La": 20, "O": 70, "Si": 20}, "density_g_per_cm3": 4.71, "r²SCAN_permittivity_at_Γ_as_a_median_of_three_cells": {"static": 13.55, "optical": 3.24}, "gap_at_Γ_eV": {"r²SCAN": 4.78, "r²SCAN+rVV10": 4.72, "PBEsol": 4.19, "HSE06": 6.01, "DD-PBE0": 7.32}}, "definitions": "A cell's barrier is the highest top on the lowest chain of hops found that takes the guest from its lowest site to a site at least 10 Å away, and counts from the lowest site. The search, in r²SCAN, pulled the guest from the low sites in many directions, ran elastic bands between some of them, converged the saddles that mattered, and relaxed to both sides of each. The other methods were run only at the first site and r²SCAN's one or two highest tops, so they can miss their own highest. It's that atom's own barrier, with no field and no other defect. The charge is the whole cell's, and the barrier has no correction for its images. The film's strain energy is that of its atoms as they stand, with the guest taken away, over the untouched film. Its lasting change compares the last site with the first, each emptied and relaxed. Two of the film's atoms count as bonded up to 0.33 Å over their covalent radii's sum, unless both are Si, Ge, B or P and they share two or more N, O or C neighbours. A bond is listed as broken or made only if their distance also changes by over 0.5 Å, and a metal's contacts with metals, Si or Ge aren't listed.", "this_charge's_mean_energy_over_the_stablest_at_mid-gap_eV": {"r²SCAN": 0.0, "HSE06": 0.0}, "mean_barrier_eV": {"r²SCAN": 1.39, "r²SCAN+rVV10": 1.39, "PBEsol": 1.3, "HSE06": 1.38, "DD-PBE0": 1.39}, "methods_spread_percent_of_r²SCAN's": 6, "methods_agree_on_the_cells'_order": true, "rates": {"about": "log₁₀ of the rate a second of such a move, from each method's mean barrier, with an assumed prefactor of 10¹³ a second, no field, and the film and the charge unchanged. An error of 0.2 eV is 1.5 powers of ten at 400 °C.", "100 °C": {"r²SCAN": -5.8, "r²SCAN+rVV10": -5.8, "PBEsol": -4.6, "HSE06": -5.6, "DD-PBE0": -5.8, "r²SCAN's_slowest_and_fastest_cells": [-6.9, -4.6]}, "400 °C": {"r²SCAN": 2.6, "r²SCAN+rVV10": 2.6, "PBEsol": 3.3, "HSE06": 2.7, "DD-PBE0": 2.6, "r²SCAN's_slowest_and_fastest_cells": [2.0, 3.2]}}, "by_cell": {"cell 1": {"search": "166 pulls and 10 bands met 31 sites and 8 converged saddles, in 4,109 force calls, of which the last 3,626 gained little or nothing.", "barrier_eV": {"r²SCAN": 1.3, "r²SCAN+rVV10": 1.3, "PBEsol": 1.21, "HSE06": 1.29, "DD-PBE0": 1.29, "RPA on r²SCAN's orbitals, at Γ only, with a screening cutoff of 400 eV": 1.31}, "r²SCAN": {"lowest_site": {"film's_bonds_changed": "none", "neighbours_Å": "O 1.93, O 1.98, O 2.00, O 2.06", "guest's_Bader_charge_e": 0.9, "cell's_moment_μB": 0, "film's_strain_energy_eV": 0.86, "atoms_within_3.6_Å_of_the_guest_xyz": "O 1.60 -1.00 -0.42; O -0.09 1.93 -0.40; O -0.66 -0.29 1.87; O -1.47 0.03 -1.44; Si -1.16 1.63 -1.56; O 1.37 2.02 1.84; Si 2.11 -1.07 -1.98; La 1.54 -2.12 1.83; Si -1.52 -1.53 2.42; La -0.85 2.13 2.44; O 1.04 -1.02 -3.21; O -0.84 -2.87 1.86"}, "highest_top": {"distance_from_the_lowest_site_Å": 6.7, "film's_bonds_changed_since_then": "none", "neighbours_Å": "O 1.85, O 1.90, O 2.02, O 2.35", "guest's_Bader_charge_e": 0.89, "cell's_moment_μB": 0, "film's_strain_energy_eV": 0.99, "atoms_within_3.6_Å_of_the_guest_xyz": "O 0.61 -1.18 -1.29; O -1.06 1.40 0.72; O 0.29 -0.47 1.94; O -1.82 -1.41 -0.46; Si -0.44 0.96 2.15; Si -0.92 -1.48 -1.86; O 1.86 1.78 -0.13; La 2.57 0.09 1.34; O -1.50 -0.22 -2.66; La -2.91 1.04 -0.70; Si 2.05 -1.95 -1.60; O 0.77 2.00 2.46; O 3.21 -1.02 -1.00; O -1.93 -2.38 1.85"}, "hops": [{"top_eV": 1.25, "neighbours_at_the_top_Å": "O 1.89, O 2.16, O 2.25, Si 2.27, O 2.28", "next_site_eV": 0.54, "neighbours_there_Å": "O 1.96, O 2.04, O 2.07, O 2.34", "guest_moves_Å": 3.6, "film's_largest_move_Å": 0.8}, {"top_eV": 1.3, "neighbours_at_the_top_Å": "O 1.85, O 1.90, O 2.02, O 2.35", "next_site_eV": 0.08, "neighbours_there_Å": "O 1.95, O 2.01, O 2.09, O 2.15", "guest_moves_Å": 5.3, "film's_largest_move_Å": 1.1, "lesser_sites_passed": 1}, {"top_eV": 0.71, "neighbours_at_the_top_Å": "O 1.85, O 2.26, O 2.39, O 2.42", "next_site_eV": 0.46, "neighbours_there_Å": "O 1.88, O 1.91, O 1.92, La 3.35", "guest_moves_Å": 2.8, "film's_largest_move_Å": 0.4}], "film's_bonds_changed_at_the_end": "none", "lasting_change_in_the_film_eV": 0.0}}, "cell 2": {"search": "138 pulls and 13 bands met 49 sites and 6 converged saddles, in 4,584 force calls, of which the last 3,775 gained little or nothing.", "barrier_eV": {"r²SCAN": 1.48, "r²SCAN+rVV10": 1.48, "PBEsol": 1.38, "HSE06": 1.47, "DD-PBE0": 1.5}, "r²SCAN": {"lowest_site": {"film's_bonds_changed": {"broken": {"La–O": 7}, "made": {"La–O": 6}}, "neighbours_Å": "O 1.82, O 1.88, O 1.89, O 2.24", "guest's_Bader_charge_e": 0.89, "cell's_moment_μB": 0, "film's_strain_energy_eV": 0.56, "atoms_within_3.6_Å_of_the_guest_xyz": "O -1.53 -0.27 0.94; O -0.16 0.29 -1.85; O 1.08 -1.31 0.83; O -0.47 2.19 -0.19; Si -0.39 1.93 -1.79; O 2.23 0.98 1.16; Si 2.55 -0.61 0.89; Si 0.76 -0.56 -2.89; Si -2.29 -1.70 1.13; La -0.09 -0.59 3.03; O -1.37 -2.89 0.51; La -2.40 1.96 1.23; O 1.32 -1.99 -2.41; O 3.41 -0.98 -0.45"}, "highest_top": {"distance_from_the_lowest_site_Å": 2.8, "film's_bonds_changed_since_then": {"made": {"La–O": 1}}, "neighbours_Å": "O 1.78, O 1.90, O 2.03", "guest's_Bader_charge_e": 0.9, "cell's_moment_μB": 0, "film's_strain_energy_eV": 0.62, "atoms_within_3.6_Å_of_the_guest_xyz": "O -1.15 -1.35 0.11; O 1.33 1.25 0.54; O 1.10 0.11 -1.71; Si 2.26 0.45 -0.55; Si -1.26 -2.28 -1.24; O 2.72 -1.03 -0.11; La -2.95 0.32 0.57; Si 0.99 2.88 0.51; O -0.29 3.08 -0.45; O -0.27 0.68 3.22; O -2.07 -1.27 -2.27; O 0.12 -2.82 -1.85; O -0.04 -1.93 2.78; Si 0.81 0.70 -3.23; O -2.05 2.49 1.36"}, "hops": [{"top_eV": 1.48, "neighbours_at_the_top_Å": "O 1.78, O 1.90, O 2.03", "next_site_eV": 0.48, "neighbours_there_Å": "O 1.83, O 1.85, O 1.89", "guest_moves_Å": 4.9, "film's_largest_move_Å": 0.5, "lesser_sites_passed": 1}, {"top_eV": 1.37, "neighbours_at_the_top_Å": "O 1.79, O 1.87, O 2.35, La 3.21", "next_site_eV": 0.49, "neighbours_there_Å": "O 1.92, O 2.00, O 2.08, O 2.09, O 2.33", "guest_moves_Å": 5.3, "film's_largest_move_Å": 0.6, "lesser_sites_passed": 4}], "film's_bonds_changed_at_the_end": "none", "lasting_change_in_the_film_eV": 0.0}}}, "run_times": ["further relaxations at one charge, in r²SCAN at the searches' cutoff, in our DFT code, 2 runs (111 atoms): 1,450 to 1,867 s each on 8 vCPUs (AMD EPYC).", "a stretch of the search for hops, in r²SCAN at the searches' cutoff, in our DFT code, 2 runs (111 atoms): 7,291 to 7,360 s each on 8 vCPUs (AMD EPYC).", "a stretch of the search for hops, in r²SCAN at the searches' cutoff, in our DFT code, 3 runs (111 atoms): 1,273 to 8,173 s each on 16 vCPUs (AMD EPYC, Intel Xeon).", "single points in r²SCAN, with the search for lower states, in our DFT code, 5 runs (110 to 111 atoms): 188 to 882 s each on 8 vCPUs (AMD EPYC, Intel Xeon).", "single points in r²SCAN, then r²SCAN+rVV10, then PBEsol, with the search for lower states, in our DFT code, 6 runs (111 atoms): 77 to 236 s each on 8 vCPUs (AMD EPYC, Intel Xeon).", "single points in HSE06, then DD-PBE0, with the search for lower states, in our DFT code, 5 runs (111 atoms): 217 to 427 s each on 16 vCPUs (AMD EPYC 9755, Intel Xeon).", "single points in HSE06, then DD-PBE0, with the search for lower states, in our DFT code (111 atoms): 16 s on one H100.", "relaxations of the film with the guest taken out, in r²SCAN at the searches' cutoff, in our DFT code, 2 runs (110 atoms): 543 to 681 s each on 4 vCPUs (Intel Xeon).", "single point with r²SCAN, then the RPA, in our DFT code, 3 runs (111 atoms): 49 to 50 s each on one H100.", "bands that could complete a lower chain, in r²SCAN at the searches' cutoff, in our DFT code (111 atoms): 14 s on one H100."]}